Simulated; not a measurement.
{"material": "amorphous SiO₂/largely crystalline HfO₂ with an oxide layer of 50% V and 50% W", "family": "dipole layers between amorphous silica and largely crystalline hafnia", "design": {"dopant": "V", "codopant": "W", "share": 50}, "added_cations_1e14_per_cm2": {"V": 3.63, "W": 3.63}, "method": "Learned potentials made this structure. NEP89 quenched the two films, and PET-MAD relaxed them, and then, with every mass set to 25 u, melted the middle of the stack at 5000 K, held it at 3200 K for 4.5 ps, cooled it to 1400 K in 9 ps and then to 100 K, and relaxed it. r²SCAN at 500 eV (PAW, Γ point, dipole correction) then relaxed it for up to 12 steps, towards 0.12 eV/Å. Atoms tagged 0 stayed where the potentials put them, and those tagged 2 moved as one body. The undoped stacks' and crystalline oxides' values were calculated beforehand in the DFT code, with the same PAW files. A threshold shift is the vacuum step of a blank, which is the same stack with a layer of HfO₂, less this stack's. Each film's order is measured by the strongest Bragg peak of its outermost 12 cations, which is 1 in a perfect crystal. With only that many atoms, even a glass has a sizeable peak by chance. They are mostly atoms that are held during the melt, so either film can be less ordered nearer the layer. A cell counts only if a chain of bonds to oxygen joins the silica to the hafnia. By our own rule, a bond is within 1.25 times the sum of two covalent radii, or 3.1 Å for Ag, Cd, Hg, Tl, Pb, Bi and Po. This test wasn't applied to the blank's cells, or to those of the check against measurements.", "check_against_measurements": "This method missed its check: for six elements, differences between mean shifts were 0.32 V off, where 0.25 was allowed and predicting no change gives 0.44. That supports a large change's direction, and not its size. The other quantities are unchecked. No measured shift was compared for V. No measured shift was compared for W.", "limits": "There is no silicon channel, gate metal or fixed charge, and the layer was put at the interface by hand. The potentials have no explicit long-range electrostatics. PET-MAD's energies favour large dipoles more than r²SCAN's do, so it probably exaggerates differences between layers. The slab's free faces can set its gap. The melt's height is fixed by an assumed volume for each oxide, which the added thickness mostly repeats.", "zero_of_the_shifts": "The blank only adds HfO₂ to HfO₂, which should shift nothing, yet its vacuum step lies 0.26 ± 0.05 V from that of the stack with no layer, for an unknown cause. So the zero of these shifts is unsure by about that much, and those from the blank were mostly more negative than the measured ones. This layer's mean shift is negative from the blank and positive from the stack with no layer, so the calculation doesn't show which way it moves a threshold.", "threshold_shift_of_all_cells_V": {"mean": -0.227, "standard_error": 0.069, "cells": 107, "mean_from_the_stack_with_no_layer": 0.031}, "r2SCAN": {"vacuum_step_hafnia_less_silica_eV": 0.1, "slab_gap_eV": 0.446, "highest_filled_state_shares": {"O": 0.94, "Si": 0.0, "Hf": 0.05, "W": 0.0, "V": 0.01}, "lowest_empty_state_shares": {"O": 0.27, "Si": 0.03, "Hf": 0.0, "W": 0.0, "V": 0.7}, "threshold_shift_V": -0.834, "largest_force_left_eV_per_angstrom": 0.244, "dopants": {"V": {"effective_coordination_number": 3.73, "oxygen_bond_angstrom": 1.715, "share_of_its_oxygens_on_Si": 0.33, "share_of_its_oxygens_on_Hf": 0.4}, "W": {"effective_coordination_number": 4.22, "oxygen_bond_angstrom": 1.823, "share_of_its_oxygens_on_Si": 0.11, "share_of_its_oxygens_on_Hf": 0.58}}, "strongest_Bragg_peak_of_the_outermost": {"Hf": 1.0, "Si": 0.56}, "fewest_bonds_to_cut_to_part_the_films": 5, "Si_O_Si_bridges": 44, "oxygens_on_one_Si": 8, "O_O_bonds": 0}, "structure_from_the_learned_potentials": {"cell_angstrom": [10.5, 10.5, 30.0], "elements": "O O Si O O O O O O O Si O O O Si Si O O Si Si O O Si Si O O Si O Si Si O Si Si Si Si Si O Si Si O Si O Si O O O O O Si O O O O O O Si O O O O O O O Si O O Si O O O O O O Hf Hf Hf O O O Hf O O O O O Hf O O O Hf Hf Hf O O O Hf O O O O O Hf O O O O O O O Hf O O O O Hf O Hf O O Hf Hf O O O Hf O O O O O Hf O Hf Hf Hf Hf O Hf O O O Hf O Hf O O O O O W V O O V O O O O O O O W O W O O O O O W O V V O", "tags": "101000101101001011110110100000111000111111111010111100001000001000010111221122212111221111121222212112122121221211111212211122222221111211122221111111111111111111111111111111", "positions_angstrom": [[8.611, 8.607, 9.963], [10.096, 2.97, 5.924], [1.266, 1.42, 13.53], [10.276, 7.886, 8.047], [8.275, 9.634, 7.404], [0.673, 5.413, 7.166], [8.305, 5.047, 10.088], [6.567, 9.819, 5.259], [1.065, 6.364, 9.633], [6.524, 0.085, 10.53], [7.968, 6.648, 6.273], [6.279, 4.735, 13.453], [10.433, 0.871, 7.469], [6.603, 4.826, 8.265], [9.045, 8.166, 11.555], [10.237, 1.318, 5.914], [2.211, 2.712, 13.386], [7.9, 10.166, 15.692], [7.004, 1.604, 11.002], [2.241, 5.491, 10.302], [8.426, 7.992, 5.417], [3.189, 2.562, 10.934], [5.647, 4.046, 12.158], [3.906, 7.888, 7.823], [3.455, 6.474, 10.745], [9.047, 0.356, 5.29], [1.273, 0.52, 8.3], [5.052, 3.951, 6.444], [8.095, 9.594, 5.791], [8.754, 8.41, 8.356], [5.795, 4.854, 10.771], [3.659, 8.06, 10.786], [3.033, 2.835, 9.353], [2.573, 0.771, 5.76], [4.541, 2.48, 6.894], [5.128, 10.182, 5.924], [2.354, 8.741, 11.37], [9.266, 2.696, 12.439], [1.153, 9.795, 11.226], [7.582, 8.721, 12.167], [6.806, 5.556, 9.742], [6.507, 7.183, 10.036], [2.756, 3.534, 12.167], [2.763, 4.431, 9.186], [1.75, 4.676, 11.602], [2.347, 10.496, 7.195], [8.159, 1.533, 12.137], [4.578, 6.407, 7.674], [8.867, 3.55, 9.746], [9.861, 3.083, 10.95], [9.145, 6.672, 12.088], [7.64, 2.446, 9.746], [7.896, 7.128, 7.842], [5.435, 1.147, 6.606], [3.135, 2.264, 6.098], [9.962, 4.317, 6.886], [5.853, 2.482, 11.739], [4.354, 2.448, 8.501], [2.32, 7.533, 7.584], [6.473, 6.124, 5.916], [8.878, 5.3, 6.163], [1.109, 0.936, 5.079], [4.05, 8.568, 9.287], [0.96, 6.769, 8.06], [9.624, 3.639, 8.333], [4.681, 8.892, 6.81], [5.628, 5.337, 7.067], [1.795, 1.962, 8.828], [3.78, 10.468, 5.0], [1.488, 0.511, 12.2], [10.259, 1.981, 13.454], [1.001, 10.13, 9.629], [5.753, 5.641, 22.989], [7.008, 2.139, 24.57], [8.464, 3.772, 19.443], [5.746, 2.35, 20.913], [8.476, 5.643, 23.176], [5.754, 2.139, 22.988], [5.716, 0.39, 24.945], [3.069, 0.826, 19.251], [5.714, 7.396, 24.945], [4.786, 7.309, 21.374], [9.833, 1.874, 19.228], [7.605, 0.356, 18.061], [0.461, 3.891, 24.937], [9.592, 7.391, 23.464], [7.606, 1.824, 20.283], [9.806, 9.564, 19.14], [4.714, 0.498, 21.324], [3.275, 3.955, 19.205], [1.145, 1.59, 16.695], [7.01, 9.138, 24.57], [8.375, 7.713, 17.061], [3.228, 2.142, 23.185], [5.756, 9.136, 22.987], [9.59, 3.891, 23.462], [0.462, 0.39, 24.938], [4.668, 2.217, 19.267], [8.478, 9.14, 23.177], [1.621, 0.801, 14.949], [1.144, 7.695, 19.519], [4.34, 7.394, 23.475], [3.911, 9.431, 19.42], [8.157, 7.389, 24.994], [2.902, 3.891, 24.997], [9.86, 7.39, 21.386], [5.714, 3.893, 24.946], [2.3, 2.473, 20.364], [8.155, 3.891, 24.989], [1.753, 9.14, 24.57], [7.051, 4.065, 20.91], [0.46, 7.391, 24.938], [4.935, 10.378, 17.208], [2.126, 5.117, 20.327], [5.777, 5.618, 20.557], [4.55, 3.994, 21.288], [0.507, 1.988, 20.889], [0.504, 5.635, 22.981], [9.926, 3.804, 21.264], [1.754, 5.639, 24.569], [7.009, 5.641, 24.57], [2.548, 2.349, 17.882], [1.73, 10.44, 17.836], [4.858, 6.921, 14.105], [9.591, 0.392, 23.464], [3.226, 9.144, 23.185], [2.901, 0.392, 25.0], [3.226, 5.643, 23.183], [0.5, 2.139, 22.983], [8.157, 0.39, 24.992], [4.342, 0.392, 23.476], [9.693, 0.331, 21.354], [1.205, 8.349, 17.612], [0.393, 9.069, 20.804], [5.391, 9.101, 20.786], [4.342, 3.893, 23.473], [3.143, 8.116, 17.19], [6.981, 6.174, 17.065], [8.224, 5.485, 15.503], [0.503, 9.136, 22.983], [8.474, 2.14, 23.176], [1.755, 2.14, 24.569], [2.9, 7.391, 24.998], [0.35, 5.709, 20.608], [4.943, 8.595, 11.664], [2.663, 4.98, 17.533], [1.668, 0.132, 20.632], [5.534, 5.188, 16.029], [8.833, 7.72, 14.378], [7.886, 1.556, 16.475], [8.855, 8.74, 15.814], [3.001, 5.189, 14.918], [9.639, 1.674, 16.246], [6.468, 8.809, 10.883], [8.773, 4.108, 13.073], [4.102, 4.267, 12.674], [7.711, 2.948, 17.685], [0.901, 6.643, 16.587], [5.816, 7.77, 16.551], [5.934, 8.063, 19.075], [9.918, 5.046, 19.04], [4.783, 8.725, 17.692], [7.298, 5.514, 18.909], [8.468, 0.266, 19.628], [7.351, 9.721, 20.554], [7.006, 2.162, 15.144], [0.189, 5.614, 14.267], [4.737, 5.287, 19.009], [10.316, 9.092, 11.803], [9.045, 5.798, 13.919], [10.416, 9.233, 16.229], [1.756, 5.144, 16.173], [4.772, 5.398, 14.506], [0.96, 3.624, 16.127]]}, "structure_after_r2SCAN": {"cell_angstrom": [10.5, 10.5, 30.0], "elements": "O O Si O O O O O O O Si O O O Si Si O O Si Si O O Si Si O O Si O Si Si O Si Si Si Si Si O Si Si O Si O Si O O O O O Si O O O O O O Si O O O O O O O Si O O Si O O O O O O Hf Hf Hf O O O Hf O O O O O Hf O O O Hf Hf Hf O O O Hf O O O O O Hf O O O O O O O Hf O O O O Hf O Hf O O Hf Hf O O O Hf O O O O O Hf O Hf Hf Hf Hf O Hf O O O Hf O Hf O O O O O W V O O V O O O O O O O W O W O O O O O W O V V O", "tags": "101000101101001011110110100000111000111111111010111100001000001000010111221122212111221111121222212112122121221211111212211122222221111211122221111111111111111111111111111111", "positions_angstrom": [[8.606, 8.548, 9.966], [10.096, 2.97, 5.924], [1.379, 1.29, 13.521], [10.276, 7.886, 8.047], [8.275, 9.634, 7.404], [0.673, 5.413, 7.166], [8.298, 4.933, 10.107], [6.567, 9.819, 5.259], [1.097, 6.333, 9.63], [6.544, -0.033, 10.512], [7.968, 6.648, 6.273], [6.426, 4.863, 13.337], [10.433, 0.871, 7.469], [6.603, 4.826, 8.265], [9.086, 8.035, 11.548], [10.237, 1.318, 5.914], [2.346, 2.572, 13.375], [8.034, 9.916, 15.462], [7.116, 1.467, 10.98], [2.272, 5.451, 10.31], [8.426, 7.992, 5.417], [3.3, 2.536, 10.929], [5.808, 3.972, 12.152], [3.906, 7.888, 7.823], [3.522, 6.42, 10.684], [9.047, 0.356, 5.29], [1.273, 0.52, 8.3], [5.052, 3.951, 6.444], [8.095, 9.594, 5.791], [8.754, 8.41, 8.356], [5.776, 4.714, 10.716], [3.683, 8.006, 10.764], [3.046, 2.812, 9.369], [2.573, 0.771, 5.76], [4.541, 2.48, 6.894], [5.128, 10.182, 5.924], [2.342, 8.631, 11.304], [9.359, 2.504, 12.354], [1.163, 9.715, 11.196], [7.611, 8.631, 12.174], [6.816, 5.469, 9.764], [6.529, 7.097, 10.084], [2.88, 3.462, 12.203], [2.738, 4.392, 9.175], [1.894, 4.637, 11.652], [2.347, 10.496, 7.195], [8.352, 1.255, 11.995], [4.578, 6.407, 7.674], [8.895, 3.459, 9.743], [9.946, 2.958, 10.872], [9.131, 6.532, 12.011], [7.691, 2.328, 9.703], [7.896, 7.128, 7.842], [5.435, 1.147, 6.606], [3.135, 2.264, 6.098], [9.962, 4.317, 6.886], [6.073, 2.401, 11.805], [4.354, 2.448, 8.501], [2.32, 7.533, 7.584], [6.473, 6.124, 5.916], [8.878, 5.3, 6.163], [1.109, 0.936, 5.079], [4.09, 8.557, 9.284], [0.96, 6.769, 8.06], [9.624, 3.639, 8.333], [4.681, 8.892, 6.81], [5.628, 5.337, 7.067], [1.804, 1.939, 8.856], [3.78, 10.468, 5.0], [1.573, 0.411, 12.152], [10.393, 1.893, 13.38], [0.999, 10.09, 9.602], [6.39, 5.131, 22.642], [7.645, 1.629, 24.223], [9.078, 3.375, 19.138], [6.377, 1.811, 20.555], [9.114, 5.133, 22.828], [6.391, 1.63, 22.641], [6.353, -0.12, 24.598], [3.637, 0.45, 18.845], [6.352, 6.886, 24.597], [5.418, 6.799, 21.012], [10.566, 1.444, 18.746], [8.152, -0.091, 17.816], [1.098, 3.382, 24.59], [10.23, 6.882, 23.116], [8.301, 1.241, 20.051], [10.441, 9.062, 18.786], [5.399, -0.036, 20.974], [3.888, 3.571, 18.876], [1.346, 1.368, 16.744], [7.648, 8.628, 24.223], [8.525, 7.43, 16.992], [3.866, 1.632, 22.837], [6.394, 8.627, 22.64], [10.228, 3.382, 23.115], [1.099, -0.119, 24.59], [5.266, 1.764, 18.921], [9.115, 8.631, 22.829], [1.721, 0.621, 14.911], [1.794, 7.3, 19.187], [4.978, 6.884, 23.128], [4.438, 9.012, 19.059], [8.795, 6.88, 24.646], [3.54, 3.382, 24.65], [10.507, 6.913, 21.045], [6.352, 3.384, 24.598], [2.897, 2.062, 20.03], [8.793, 3.382, 24.642], [2.39, 8.63, 24.223], [7.681, 3.483, 20.642], [1.098, 6.882, 24.59], [5.13, 10.22, 16.894], [2.811, 4.727, 20.066], [6.433, 5.06, 20.35], [5.175, 3.472, 20.928], [1.123, 1.511, 20.529], [1.141, 5.126, 22.634], [10.552, 3.317, 20.912], [2.392, 5.129, 24.222], [7.647, 5.132, 24.223], [3.038, 2.043, 17.576], [2.152, 10.129, 17.575], [4.749, 6.884, 13.968], [10.229, -0.118, 23.117], [3.863, 8.634, 22.837], [3.539, -0.118, 24.652], [3.864, 5.133, 22.836], [1.138, 1.63, 22.635], [8.795, -0.12, 24.645], [4.979, -0.118, 23.128], [10.302, -0.172, 20.977], [1.481, 8.111, 17.346], [1.064, 8.601, 20.499], [5.953, 8.569, 20.364], [4.98, 3.384, 23.126], [3.424, 7.879, 16.733], [6.972, 5.976, 17.206], [8.217, 5.217, 15.499], [1.14, 8.627, 22.635], [9.111, 1.631, 22.829], [2.392, 1.631, 24.222], [3.538, 6.882, 24.65], [0.999, 5.245, 20.297], [4.964, 8.534, 11.66], [3.079, 4.721, 17.379], [2.297, -0.297, 20.319], [5.561, 5.171, 15.908], [8.822, 7.437, 14.303], [8.155, 1.246, 16.215], [8.946, 8.441, 15.724], [3.051, 5.004, 14.757], [9.872, 1.401, 15.94], [6.503, 8.71, 10.92], [8.675, 3.847, 12.927], [4.274, 4.104, 12.725], [8.053, 2.531, 17.572], [1.115, 6.337, 16.473], [6.149, 7.678, 16.08], [6.252, 7.523, 18.513], [10.563, 4.594, 18.723], [5.044, 8.5, 17.22], [7.946, 5.22, 18.876], [9.037, -0.303, 19.33], [7.947, 9.016, 20.117], [7.302, 2.004, 14.943], [0.073, 5.262, 14.174], [5.491, 4.828, 18.618], [10.334, 8.999, 11.778], [8.926, 5.51, 13.889], [10.555, 8.882, 16.023], [1.985, 4.864, 16.141], [4.81, 5.364, 14.393], [1.161, 3.367, 16.147]]}, "notes_on_the_results": {"note": "This is one small cell. Its step scatters from cell to cell by 0.6 to 1.2 V, depending on the layer, so only the mean of many is a prediction. A state's shares are as the DFT code divides it among the atoms, and another division would give other shares. In 26 of the 107 cells in the mean, cutting 3 bonds or fewer would part the two films. The other 81 have a mean shift of −0.27 ± 0.08 V."}, "run_times": ["melt and quench of 2 cells with the learned potential PET-MAD, 64 runs (174 atoms): 2,150 to 5,982 s each on 4 vCPUs (AMD EPYC, Intel Xeon).", "r²SCAN relaxation, 128 runs (174 atoms): 134 to 1,128 s each on 16 vCPUs (AMD EPYC, Intel Xeon).", "HSE06 single point (174 atoms): 727 s on 16 vCPUs (AMD EPYC)."]}